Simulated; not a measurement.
{"formula": "GdVO4", "space_group": "I4_1/a", "property": "orbital make-up of the electronic states", "method": {"name": "r²SCAN, with Löwdin's projections of the states", "program": "our DFT code", "known_error": "In our tests on 61 crystals, our DFT code and VASP agreed within 0.05 eV on a centre and 1 point on a share nine times in ten, but another choice of orbitals often changes a share by 10 to 60% of itself, and typically moves a centre by 0.1 eV, or by 0.3 for an early metal's d and 0.7 for a metal's p."}, "notes": ["Our DFT code projects the states on free atoms' orbitals, made orthogonal by Löwdin's method, and our own script averages over energy, so counts and shares are approximate.", "A shell's centre is the mean energy of the middle 80% of its filled states, over all its element's atoms, and its marks are the means around their 10% and 90% points. Its count includes its share of the bonds, so a formally empty shell has one too.", "What a shell has below the lowest energy that is counted, as in the 2s bands of N, O and F, is left out, so its count can be short.", "r²SCAN puts Gd's filled 4f states about 3 eV too high, and its empty ones too low.", "Energies are from the valence-band top, and states are counted down to −12 eV. A shell may have gaps between its marks, so its centre is a mean and needn't be a level. Weight in a distant band can pull a mark far out, and the centre too.", "The shares of the highest filled and the lowest empty state are means over any states that are degenerate with them. Those within 0.3 eV can differ, since a flatter band nearby can outweigh that state.", "The rest of the states lies in shells that aren't named, such as most elements' outer s, or in no orbital, as between the atoms. Most metals' empty p shells aren't projected on, so their neighbours' counts and shares take in part of that weight.", "The d shell of Gd is wide enough to take in part of the neighbours' states, so its weight in the filled states can be too high.", "These states are calculated without spin–orbit coupling, which would split Gd 4f.", "The remaining notes are on the crystal's structure and ground state.", "In a wide-gap oxide of Ti, V, Nb, Ta, Mo or W, the gap in r²SCAN is typically 0 to 15% below the measured edge of absorption, by our tests.", "r²SCAN can choose the wrong magnetic order, or give one to a crystal that really has none."], "values": {"filled_shells": {"Gd 5d": {"electrons_per_atom": 1.1, "centre_eV": -2.97, "lower_mark_eV": -4.1, "upper_mark_eV": -1.0}, "Gd 4f": {"electrons_per_atom": 7.1, "centre_eV": -2.33, "lower_mark_eV": -2.9, "upper_mark_eV": -1.8}, "V 3d": {"electrons_per_atom": 2.9, "centre_eV": -3.27, "lower_mark_eV": -4.1, "upper_mark_eV": -1.8}, "O 2p": {"electrons_per_atom": 4.8, "centre_eV": -2.19, "lower_mark_eV": -3.9, "upper_mark_eV": -0.4}}, "shares_within_0.3_eV_of_the_valence_band_top_percent": {"O 2p": 95, "V 3d": 1, "Gd 5d": 1, "Gd 4f": 1, "the rest": 1}, "shares_within_0.3_eV_of_the_conduction_band_bottom_percent": {"V 3d": 70, "O 2p": 19, "Gd 5d": 7, "Gd 4f": 2, "the rest": 3}, "shares_of_the_highest_filled_state_percent": {"O 2p": 98, "Gd 4f": 1, "the rest": 1}, "shares_of_the_lowest_empty_state_percent": {"V 3d": 76, "O 2p": 14, "Gd 5d": 5, "the rest": 6}}, "structure": {"origin_choice": 2, "cell": {"a": 5.071, "c": 11.372}, "sites": [["Gd", "4a", 0, 0.25, 0.125], ["V", "4b", 0, 0.25, 0.625], ["O", "16f", 0.1408, 0.0016, 0.2952]], "relaxed_in": "r²SCAN", "starting_structure": "a guess, made by putting other elements into a known structure and scaling its cell"}, "ground_state": {"method": "r²SCAN", "program": "our DFT code", "energy_above_hull_meV_per_atom": 22, "magnetic_order": "antiferromagnetic"}, "notes_on_the_results": {"notes": ["The remaining notes are on the crystal's structure and ground state.", "The crystal's relaxation began in space group C2/c with 12 atoms in the primitive cell, and ended within 0.03 Å of the higher symmetry of space group I4_1/a.", "The crystal lies 22 meV per atom above another structure of this formula, a measured one (COD 1527824) in space group I4_1/amd."]}, "run_times": {"this_property": ["Our DFT code, r²SCAN single point with density of states (12 atoms, 6×6×6 k-mesh, 12×12×12 k-mesh for the density of states, spin-polarised): 59 s on 16 vCPUs (AMD EPYC)."]}}